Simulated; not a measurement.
{"material": "amorphous Ga₅₇Sn₄₃ oxide", "family": "amorphous oxide semiconductors", "design": {"base": "Sn", "second": "Ga", "second_percent": 57, "third": null, "third_percent": 0, "fourth": null, "fourth_percent": 0}, "nominal_atomic_percent": {"Ga": 20.99, "O": 63.17, "Sn": 15.84}, "method": "One cell of this glass, which learned potentials quenched from the melt and DFT then relaxed. One cell's values scatter about the glass's. Springs kept the hot anions from pairing. So fast a quench leaves more disorder than a real glass has, and the composition may really crystallise or unmix. VASP then calculated the cells in r²SCAN+rVV10 at one k-point, without spin. A cell counts as relaxed if no force is over 0.15 eV/Å. A learned potential proposes how the ions follow a strain or a field, and directions in which it slides are pinned. That can leave one cell's modulus a fifth too high. The moduli are Voigt's averages, an upper bound. Neighbours are counted within 1.32 times the cation's usual distance to its three nearest anions, and their means are over the cations. The mean bond length averages each kind of bond's median. The formation energy is from the elements' crystals and molecules, whose runs had their own cutoff and k-meshes, with no correction. The electrons' responses are plain r²SCAN's. ε∞ is from our DFT code, by perturbation theory on a 3×3×3 mesh, with the cells as VASP had relaxed them. The ions' part of κ is VASP's, with Born charges from a finite field at one k-point. The spectrum is VASP's, of independent electrons on a 3×3×3 mesh, with the empty bands raised by HSE06's shift. Tauc's line is fitted where α is 30,000 to 200,000 per cm, and no gap is given where it ends well below the cells' lowest transitions. The index is at 633 nm, from our DFT code's ε∞, with that spectrum's dispersion.", "check_against_measurements": {"summary": "Against measurements on dense films and bulk glasses of oxides and oxynitrides, this method's mean error, and its root-mean-square error in a change, were: density 1% low and 5% (45 cases); Young's modulus 18% low and 21% (29 cases); index 1% high and 3% (34 cases); dielectric constant κ 3% low and 37% (76 cases); Tauc gap 13% low and 23% (31 cases, and 1 with no value). Over amorphous materials of all sorts, they were 1% high and 2% for 50 bond lengths, and 1% high and 13% for 53 coordination numbers. No formation energy or thermal conductivity was compared. Those cases had ε∞ from VASP's finite field at one k-point, so the index and κ with our DFT code's ε∞ haven't been compared with measurements.", "properties": {"density": {"bar": "met", "least_change_taken_as_resolved": "12%"}, "Young's modulus": {"bar": "missed, with an error in a change of 21% (23% among films), against a bar of 11% and 64% for predicting no change", "least_change_taken_as_resolved": "26%"}, "refractive index": {"bar": "missed, with an error in a change of 4.1% among films, against a bar of 3.5% and 19% for predicting no change", "least_change_taken_as_resolved": "7%"}, "dielectric constant κ": {"bar": "missed, with an error in a change of 37% (45% among films), against a bar of 15% and 90% for predicting no change", "least_change_taken_as_resolved": "57%"}, "mean bond length": {"bar": "missed, with an error in a change of 2.7% among films, against a bar of 2% and 22% for predicting no change", "least_change_taken_as_resolved": "4%"}, "mean coordination number": {"bar": "missed, with an error in a change of 13% (15% among films), against a bar of 10% and 69% for predicting no change", "least_change_taken_as_resolved": "17%"}}}, "atoms_in_the_cell": {"Ga": 20, "O": 62, "Sn": 16}, "density_g_per_cm3": 6.098, "youngs_modulus_gpa": 134.301, "mean_coordination": 5.333, "mean_bond_length_angstrom": 1.986, "formation_energy_ev_per_atom": -1.896, "static_dielectric_constant": 14.194, "refractive_index": 2.048, "bulk_modulus_gpa": 116.879, "shear_modulus_gpa": 51.319, "electronic_dielectric_constant": 4.037, "hse06_gap_between_levels_at_gamma_ev": 2.863, "failures": [], "structure_from_the_learned_potential": {"cubic_cell_side_angstrom": 10.548, "positions_angstrom": {"Ga": [[0.174, 4.949, 1.361], [8.827, 10.037, 4.146], [6.792, 0.46, 1.784], [8.755, 10.313, 7.012], [7.279, 8.066, 8.74], [2.55, 7.137, 6.814], [4.248, 3.995, 10.42], [2.04, 5.208, 8.757], [8.022, 3.252, 1.525], [9.174, 8.202, 1.327], [5.029, 2.058, 7.783], [7.057, 6.217, 0.575], [6.682, 4.548, 8.158], [4.562, 7.063, 9.588], [2.064, 4.608, 5.525], [10.366, 2.177, 6.608], [9.52, 2.947, 9.257], [5.358, 3.349, 2.861], [3.355, 1.925, 5.415], [8.222, 0.573, 9.813]], "O": [[3.754, 3.827, 5.754], [8.332, 9.611, 8.683], [5.3, 3.526, 9.02], [4.875, 10.434, 1.748], [9.755, 8.757, 3.071], [6.348, 3.838, 4.406], [5.177, 0.216, 8.278], [6.849, 4.627, 1.384], [4.142, 7.855, 2.391], [9.846, 0.923, 3.347], [3.231, 0.981, 10.457], [1.951, 4.777, 1.425], [8.557, 4.404, 8.333], [6.325, 6.904, 4.433], [8.592, 7.113, 7.728], [0.939, 4.906, 4.07], [7.771, 0.515, 5.553], [6.482, 0.568, 10.501], [6.379, 6.113, 9.335], [9.212, 6.18, 4.972], [8.717, 10.355, 1.012], [4.666, 9.195, 4.501], [3.161, 1.871, 7.48], [8.571, 7.173, 10.293], [1.363, 2.681, 5.413], [3.39, 8.867, 6.968], [2.568, 0.182, 5.077], [10.149, 4.482, 10.236], [1.032, 8.102, 7.603], [1.775, 7.354, 2.813], [2.112, 10.193, 2.23], [1.37, 2.09, 2.277], [5.804, 8.442, 9.832], [6.607, 2.906, 7.16], [5.159, 1.225, 5.888], [4.478, 2.899, 1.282], [8.312, 2.375, 10.515], [0.251, 9.049, 0.493], [0.95, 6.54, 9.625], [6.957, 2.132, 2.597], [10.431, 0.345, 6.277], [0.327, 1.487, 10.384], [8.831, 8.891, 5.666], [4.477, 5.028, 3.209], [2.593, 3.707, 9.6], [1.377, 5.455, 7.044], [1.519, 10.425, 8.516], [9.89, 6.467, 1.96], [1.366, 8.331, 5.064], [8.89, 1.443, 8.13], [7.187, 7.674, 1.709], [3.496, 6.32, 8.292], [6.41, 5.626, 6.633], [4.037, 2.117, 3.635], [7.141, 9.914, 3.254], [9.627, 3.71, 2.303], [9.237, 2.912, 5.309], [4.285, 5.802, 0.413], [6.423, 8.423, 6.97], [3.326, 8.552, 10.09], [0.514, 2.94, 8.11], [3.298, 6.343, 5.312]], "Sn": [[5.922, 8.342, 3.111], [7.76, 7.136, 5.882], [1.545, 9.813, 6.55], [0.049, 6.956, 3.841], [0.159, 2.872, 3.753], [0.184, 0.379, 1.546], [1.422, 8.617, 9.52], [3.272, 1.345, 1.97], [5.069, 9.802, 6.43], [3.182, 6.08, 2.141], [1.912, 1.792, 9.113], [5.068, 5.33, 5.157], [2.767, 8.973, 3.691], [4.733, 10.14, 10.189], [9.62, 5.995, 8.987], [7.222, 2.374, 5.384]]}}, "structure_relaxed_by_dft": {"cubic_cell_side_angstrom": 10.528, "positions_angstrom": {"Ga": [[0.177, 4.948, 1.363], [8.82, 10.026, 4.151], [6.797, 0.456, 1.785], [8.741, 10.279, 7.005], [7.281, 8.035, 8.732], [2.53, 7.119, 6.803], [4.259, 3.99, 10.41], [2.038, 5.184, 8.753], [8.001, 3.247, 1.541], [9.147, 8.195, 1.322], [5.031, 2.056, 7.76], [7.048, 6.203, 0.574], [6.68, 4.534, 8.128], [4.559, 7.049, 9.565], [2.057, 4.602, 5.515], [10.319, 2.179, 6.605], [9.508, 2.946, 9.251], [5.346, 3.351, 2.858], [3.338, 1.921, 5.416], [8.199, 0.578, 9.791]], "O": [[3.758, 3.829, 5.768], [8.339, 9.584, 8.684], [5.307, 3.515, 9.005], [4.872, 10.395, 1.764], [9.757, 8.758, 3.065], [6.338, 3.858, 4.398], [5.162, 0.209, 8.263], [6.809, 4.607, 1.381], [4.127, 7.843, 2.378], [9.823, 0.937, 3.336], [3.217, 0.964, 10.445], [1.958, 4.765, 1.402], [8.553, 4.395, 8.306], [6.308, 6.903, 4.412], [8.591, 7.094, 7.693], [0.938, 4.906, 4.048], [7.759, 0.507, 5.543], [6.455, 0.596, 10.481], [6.37, 6.104, 9.308], [9.179, 6.151, 4.938], [8.684, 10.327, 1.016], [4.647, 9.161, 4.505], [3.155, 1.853, 7.459], [8.569, 7.15, 10.258], [1.362, 2.68, 5.408], [3.377, 8.853, 6.968], [2.545, 0.177, 5.055], [10.137, 4.485, 10.213], [1.003, 8.092, 7.596], [1.758, 7.35, 2.788], [2.096, 10.174, 2.239], [1.378, 2.095, 2.278], [5.803, 8.432, 9.828], [6.616, 2.893, 7.123], [5.156, 1.213, 5.861], [4.489, 2.867, 1.275], [8.289, 2.373, 10.506], [0.246, 9.04, 0.497], [0.966, 6.537, 9.629], [6.957, 2.12, 2.64], [10.412, 0.342, 6.251], [0.322, 1.486, 10.371], [8.834, 8.858, 5.657], [4.451, 5.019, 3.207], [2.604, 3.679, 9.587], [1.353, 5.444, 7.039], [1.504, 10.411, 8.498], [9.85, 6.46, 1.962], [1.358, 8.294, 5.067], [8.876, 1.449, 8.1], [7.171, 7.673, 1.698], [3.498, 6.293, 8.266], [6.391, 5.635, 6.62], [4.025, 2.115, 3.637], [7.134, 9.889, 3.264], [9.609, 3.705, 2.304], [9.211, 2.912, 5.284], [4.288, 5.798, 0.423], [6.428, 8.419, 6.959], [3.316, 8.533, 10.065], [0.525, 2.946, 8.099], [3.285, 6.342, 5.286]], "Sn": [[5.898, 8.343, 3.094], [7.745, 7.119, 5.861], [1.536, 9.792, 6.536], [0.043, 6.954, 3.834], [0.164, 2.867, 3.747], [0.179, 0.375, 1.549], [1.412, 8.608, 9.506], [3.268, 1.338, 1.973], [5.062, 9.78, 6.42], [3.167, 6.073, 2.14], [1.91, 1.785, 9.096], [5.057, 5.332, 5.147], [2.754, 8.947, 3.688], [4.727, 10.119, 10.176], [9.631, 5.986, 8.942], [7.198, 2.361, 5.334]]}}, "run_times": ["r²SCAN response to a field in our DFT code, 4 runs (98 to 103 atoms): 26 to 30 s each on one H100."]}